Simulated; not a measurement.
{"formula": "C30H18N4", "space_group": "P-1", "property": "relaxed structure and formation energy", "method": {"name": "r²SCAN+rVV10", "program": "dft", "known_error": "On molecular and organic crystals with hydrogen in our tests, none with a Hubbard U, it put 14 formation energies 0.1 eV per atom below their measured enthalpies, and made volumes 5% too small, on average. Its competing phases and elements may have used any of our builds. Put on one zero, their energies agreed within 0.13 meV per atom in nine of ten, but about one magnetic run in fifty ended in another state."}, "notes": ["The hull is built from a list of measured and predicted phases of these elements, in the same method. Most of those were relaxed by a learned potential and then loosely by DFT, which in a few left the potential's cell as it was.", "The formation energy leaves out zero-point energy, which matters with so much hydrogen.", "The cohesive energy is relative to free atoms, and not to free molecules.", "An organic compound can lie far above the hull and still keep, since its bonds change only over high barriers.", "The groups are judged by their atoms' distances, and leave out bonds to metals.", "A label such as C1 counts that element's sites, in the structure's order.", "The formation energy is relative to graphite, H₂ molecules and N₂ molecules.", "Our list of phases has no other structure of this formula, so none was compared."], "caution": "Some of these results are doubtful; see the notes after them.", "values": {"formation_energy_eV_per_atom": 0.101, "energy_above_hull_meV_per_atom": 251, "cohesive_energy_eV_per_atom": 5.52, "band_gap_eV": 0.72, "gap_is_direct": false, "least_direct_gap_eV": 0.74, "density_g_per_cm3": 1.41, "volume_Å3_per_atom": 9.83, "magnetic_order": "none", "covalent_groups_of_non_metals_per_formula_unit": {"C14H8N4": 1, "C16H10": 1}, "dimensions_of_bonding": 0, "is_polar": false, "nearest_neighbours_Å": {"C–H": 1.08, "C–N": 1.16, "C–C": 1.36}, "neighbours": {"C1, C8, C9, C10, C14 and C15": "1 H at 1.08 to 1.09 Å and 2 C at 1.36 to 1.43 Å (C–C–C 120 to 124°)", "C2, C3, C5, C11, C12 and C13": "3 C at 1.36 to 1.49 Å", "C4": "3 H at 1.09 Å and 1 C at 1.49 Å", "C6 and C7": "1 N at 1.16 Å and 1 C at 1.41 to 1.42 Å (N–C–C 175 to 178°)", "H1, H2, H3, H4, H5, H6, H7, H8 and H9": "1 C at 1.08 to 1.09 Å", "N1 and N2": "1 C at 1.16 Å"}, "lowest_mixture_of_other_formulas": [{"formula": "C", "share_of_atoms": 0.548}, {"formula": "NH3", "space_group": "P2_13", "share_of_atoms": 0.308, "formation_energy_eV_per_atom": -0.365, "structure_is_from": "the Materials Project"}, {"formula": "CH4", "space_group": "I-43m", "share_of_atoms": 0.144, "formation_energy_eV_per_atom": -0.258, "structure_is_from": "the Materials Project"}], "energy_above_that_mixture_meV_per_atom": 251}, "measured": ["Measured at 295 K: a = 6.896 Å, b = 9.010 Å, c = 9.517 Å, α = 105.15°, β = 101.29° and γ = 95.70° (Sanada et al., The Journal of Physical Chemistry C, 2019; COD 1554136). The relaxed volume is 7.5% smaller. In the measured cell, the relaxed fractional coordinates put every atom but H within 0.19 Å of its measured place, and every H within 0.34 Å. A measured place of H is often rough, above all where it was found with X-rays, which hardly see H and put it too near the atom that it is bonded to.", "Measured: volume 10.63 Å³/atom (295 K, diffraction)."], "structure": {"cell": {"a": 6.616, "b": 8.92, "c": 9.233, "alpha": 105.47, "beta": 100.3, "gamma": 95.28}, "sites": [["C", "2i", 0.0109, 0.1464, 0.4753], ["C", "2i", 0.0346, 0.98, 0.652], ["C", "2i", 0.0478, 0.1348, 0.6294], ["C", "2i", 0.0683, 0.9539, 0.8071], ["C", "2i", 0.0953, 0.2748, 0.749], ["C", "2i", 0.1074, 0.4225, 0.7177], ["C", "2i", 0.1399, 0.2904, 0.9084], ["C", "2i", 0.3741, 0.7024, 0.1487], ["C", "2i", 0.3972, 0.8588, 0.1495], ["C", "2i", 0.3999, 0.6622, 0.2859], ["C", "2i", 0.451, 0.7791, 0.4273], ["C", "2i", 0.447, 0.9801, 0.2882], ["C", "2i", 0.4748, 0.94, 0.4291], ["C", "2i", 0.4792, 0.7427, 0.5705], ["C", "2i", 0.4711, 0.1422, 0.2932], ["H", "2i", 0.0448, -0.0039, 0.1286], ["H", "2i", 0.0186, 0.2626, 0.4588], ["H", "2i", 0.0536, 0.8285, 0.7956], ["H", "2i", 0.222, 1.0103, 0.8752], ["H", "2i", 0.3343, 0.6106, 0.0401], ["H", "2i", 0.3752, 0.8881, 0.0416], ["H", "2i", 0.3775, 0.5393, 0.2827], ["H", "2i", 0.4566, 0.6202, 0.5686], ["H", "2i", 0.4483, 0.1729, 0.186], ["N", "2i", 0.1193, 0.5446, 0.6956], ["N", "2i", 0.1811, 0.3153, 0.0409]], "relaxed_in": "r²SCAN+rVV10", "before_relaxation": {"source": "a measured one from the Crystallography Open Database", "space_group": "P-1", "cell": {"a": 6.896, "b": 9.01, "c": 9.517, "alpha": 105.15, "beta": 101.29, "gamma": 95.7}, "sites": [["C", "2i", 0.0139, 0.1453, 0.4788], ["C", "2i", 0.0361, 0.975, 0.6457], ["C", "2i", 0.0534, 0.1316, 0.6287], ["C", "2i", 0.0706, 0.9445, 0.7963], ["C", "2i", 0.1052, 0.2666, 0.746], ["C", "2i", 0.1171, 0.4159, 0.7174], ["C", "2i", 0.1527, 0.2805, 0.902], ["C", "2i", 0.3641, 0.7162, 0.1572], ["C", "2i", 0.3886, 0.869, 0.1578], ["C", "2i", 0.39, 0.673, 0.2823], ["C", "2i", 0.4442, 0.7823, 0.4209], ["C", "2i", 0.4445, 0.9892, 0.2969], ["C", "2i", 0.4724, 0.9435, 0.4289], ["C", "2i", 0.4743, 0.7431, 0.5603], ["C", "2i", 0.475, 0.1502, 0.3098], ["H", "2i", 0.0163, 0.0035, 0.1469], ["H", "2i", 0.0238, 0.2451, 0.4676], ["H", "2i", 0.0425, 0.8345, 0.7828], ["H", "2i", 0.2075, 0.9829, 0.8489], ["H", "2i", 0.3278, 0.6394, 0.0657], ["H", "2i", 0.369, 0.8946, 0.068], ["H", "2i", 0.3714, 0.5677, 0.2762], ["H", "2i", 0.4571, 0.6388, 0.5579], ["H", "2i", 0.4585, 0.1814, 0.2231], ["N", "2i", 0.1284, 0.5372, 0.7004], ["N", "2i", 0.196, 0.3031, 0.0289]]}}, "notes_on_the_results": {"notes": ["DFT reaches this structure both by itself and after a learned potential has taken the relaxation's first steps. No distortion of lower symmetry was looked for, except any that an order of spins or orbitals brings, so the crystal may be unstable against one.", "Its volume ends 8% smaller than in the measured structure from which it began. The calculation leaves out thermal and zero-point expansion.", "The strongest bonds, judged by their lengths, form separate C₁₄H₈N₄ and C₁₆H₁₀ groups, and the shortest contact between those is H–H at 2.26 Å. Between atoms other than H it is C–N at 3.33 Å.", "No moments survive from a start with parallel spins.", "The band gap is indirect, from the zone-boundary point k = (0, 0, 0.5) to the zone-boundary point k = (0.5, 0.5, −0.5). The least direct gap lies at the zone-boundary point k = (0.5, 0.5, −0.5). Here k is in the reciprocal axes of the conventional cell.", "In our tests on crystals of molecules, so narrow a gap in r²SCAN+rVV10 was typically 25 to 40% narrower than HSE06's, which may itself be too narrow."]}, "run_times": {"relaxation_and_ground_state": ["The learned potential PET-MAD, first guess at the structure, which DFT may not use (52 atoms): 42 s on 4 vCPUs (AMD EPYC).", "r²SCAN+rVV10 single point, 2 runs (52 atoms, spin-polarised): 13 s (24 k-points) and 14 s (18 k-points) on 16 vCPUs (AMD EPYC).", "r²SCAN+rVV10 relaxation, 5 runs (52 atoms): from 13 s (48 k-points, 2 steps) to 50 s (36 k-points, 15 steps) on 16 vCPUs (AMD EPYC), summing to 2.1 min.", "r²SCAN+rVV10 single point with band energies, 2 runs (52 atoms, 48 k-points): 20 s (bands at 52 k-points) and 25 s (bands at 155 k-points) on 16 vCPUs (AMD EPYC).", "Together these used 56 vCPU-minutes."]}}